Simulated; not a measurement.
{"formula": "Sr5Ca", "space_group": "Pmmn", "property": "orbital make-up of the electronic states", "method": {"name": "r²SCAN, with Löwdin's projections of the states", "program": "our DFT code", "known_error": "In our tests on 61 crystals, our DFT code and VASP agreed within 0.05 eV on a centre and 1 point on a share nine times in ten, but another choice of orbitals often changes a share by 10 to 60% of itself, and typically moves a centre by 0.1 eV, or by 0.3 for an early metal's d and 0.7 for a metal's p."}, "notes": ["Our DFT code projects the states on free atoms' orbitals, made orthogonal by Löwdin's method, and our own script averages over energy, so counts and shares are approximate.", "Densities of states are of both spins, and are converged to about 5%, except beside narrow peaks and in dips. Those at the Fermi level are averaged over about 0.1 eV, so beside a steep edge they take in its tail.", "The rest of the states lies in shells that aren't named, such as most elements' outer s, or in no orbital, as between the atoms. Most metals' empty p shells aren't projected on, so their neighbours' counts and shares take in part of that weight.", "The empty d shells of Sr and Ca are projected on for the shares, and not for the counts.", "The d shells of Sr and Ca are wide enough to take in part of the neighbours' states, so their weight at the Fermi level can be too high."], "caution": "The crystal's structure or ground state is in some doubt; see the notes after the results.", "values": {"states_at_the_fermi_level_per_eV_per_atom": 0.87, "mean_states_per_eV_per_atom_in_ranges_from_the_fermi_level": {"−1.5 to 0 eV": 0.84, "−0.3 to 0 eV": 0.9, "0 to 0.3 eV": 1.16, "0 to 1.5 eV": 1.8}, "shares_at_the_fermi_level_percent": {"Sr 4d": 66, "Ca 3d": 8, "the rest": 26}, "states_at_the_fermi_level_per_eV_per_atom_of_its_element": {"Sr 4d": 0.69, "Ca 3d": 0.43}}, "structure": {"origin_choice": 2, "cell": {"a": 5.962, "b": 12.838, "c": 8.532}, "sites": [["Sr", "2a", 0.25, 0.25, 0.1263], ["Sr", "4e", 0.25, 0.5835, 0.6215], ["Sr", "4e", 0.25, 0.5862, 0.1285], ["Ca", "2a", 0.25, 0.25, 0.6242]], "relaxed_in": "r²SCAN", "starting_structure": "a calculated one from the Alexandria database"}, "ground_state": {"method": "r²SCAN", "program": "our DFT code", "energy_above_hull_meV_per_atom": 16, "magnetic_order": "ferromagnetic", "kind_of_order_is_decided_in_this_method": false}, "notes_on_the_results": {"notes": ["This analysis names no shell of its elements.", "Within 1.5 eV of the Fermi level the density of states, per eV and atom and averaged over about 0.1 eV, is highest (2.30) at +0.90 eV. Within 1.5 eV of the Fermi level it is lowest (0.61) at the lower end of that range.", "The remaining notes are on the crystal's structure and ground state.", "The magnetic order is undecided, since the lowest states are too close to rank with confidence. DFT often gives a metal weak moments that the real one lacks, so this one's may not be real."]}, "run_times": {"this_property": ["Our DFT code, r²SCAN single point with density of states, 3 runs (12 atoms, 440-point k-mesh for the density of states, spin-polarised): from 4.4 min (315 k-points) to 10 min (72 k-points) on 16 vCPUs (AMD EPYC), summing to 25 min."]}}